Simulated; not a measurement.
{"subject": "A step of wet etching: the Al–Sb bond of AlCl₂(H₂O)–SbH₂, attacked in water by HBr, with 3 further water molecules", "context": "The cluster is a free molecule that stands for one site of AlSb, with no lattice to hold it. A metal starts with at most four neighbours here, fewer than it has in many solids, and so may react far more easily than its film. Its levels include its uptake of water, which is taken to be fast, so they aren't like for like with a nonmetal's. It can take up only the case's own few waters, which it shares with any second metal, so it may still have too few. The etchant is met in hydrobromic acid. Clusters and etchants are crossed systematically, so this needn't be a workable etch, and one step's rate isn't a film's etch rate.", "cluster_smiles": "[OH2]->[Al:1]([Cl])([Cl])[SbH2:2]", "etchant_smiles": "[BrH:3]", "numbered_atoms": "1 is the centre, 2 leaves it, and 3 or an atom like it attacks. Protons on N, O, S and halogens are free to move, so the names are of the starting forms.", "total_charge": 0, "method": {"search": "A learned potential (OrbMol-v2), with a correction for the solvent that we fitted to DFT, searched at random for the complexes, intermediates and saddles, with protons passing directly or by way of the other molecules. It kept only paths on which the named etchant breaks the named bond, though a water may bind the centre too, and which leave the cluster's other bonds whole. So an attack by another of the molecules, on another bond or on a capping group may be faster. Most of that search ran on a quicker network that we taught to copy the potential, which then refined the lowest. A second search tried more of the waters on each metal, and other ways of sharing them and their protons, at the minima and saddles of the likelier paths, and a third did so again at those that then seemed to decide the barrier. DFT converged those that seemed clearly lower, and ωB97M-V chose among them. B3LYP-D4 binds each of a metal's ligands about 10 kJ/mol more weakly than ωB97M-V. That, and its liking for H₃O⁺, were then allowed for in choosing those forms, the paths and the side wells. All structures are closed shells, so no path by way of radicals, or of the solid's own electrons and holes, was searched.", "structures_and_vibrations": "B3LYP-D4 in PySCF, in a C-PCM continuum of water with SMD's radii (but at least 2 Å for metals), then converged the lowest candidates, followed each saddle downhill to both its ends by relaxations in short steps, and gave the vibrations, by differences of its forces. Its basis is def2-SVP on H to F, and def2-TZVP on heavier atoms without the main groups' f functions, with diffuse functions on N, chalcogens and halogens. Every structure, vibration and energy here is from DFT or beyond. ", "energies": "Final energies are single points by PySCF, in the def2-TZVPD basis with density fitting, in SMD's continuum of water at 25 °C, with SMD18's radii for Br and I and at least 2 Å for each metal. Elements past Kr have def2's scalar-relativistic core potentials, and there is no other relativity, no spin–orbit coupling and no counterpoise correction. The second continuum is C-PCM, with 1.2 times the van der Waals radii (1.32 Å for H, and at least 2.4 Å for metals) and no surface tensions. The values in a vacuum are on the same structures. There most ions with two or more negative charges don't bind their last electrons, which only the basis holds in. CCSD(T) is a composite estimate of its basis limit in a vacuum, with ωB97M-V's solvation energy added: Hartree–Fock in quadruple zeta, MP2's correlation extrapolated from triple and quadruple zeta (both by PySCF), and Psi4's DLPNO-CCSD(T) less its local MP2 in triple zeta, with its normal cut-offs, but for a tight one on pairs and looser ones on triples. The bases are jun-cc-pV(n+d)Z for H, B to F and Al to Cl, cc-pwCVnZ for the d block, and aug-cc-pwCVnZ less its highest diffuse shell for the heavier p block, with core potentials from Cu on. The d block's outer cores and the heavier p block's d shells are correlated, and other cores are frozen. On 14 small reactions of ours, the local approximation was 0.014 eV (0.6% of their mean size) from canonical CCSD(T) on average, and at most 0.04 eV (3%), and bound every complex a little too weakly.", "charges_and_bond_orders": "Charges, Wiberg's bond orders (both in intrinsic atomic orbitals) and frontier levels are ωB97M-V's in SMD. Atoms are numbered by their lines in that point's own structure, and angles are in degrees.", "free_energies": "A free energy adds to each method's energy the zero-point and thermal terms of a rigid rotor and harmonic oscillator, with Grimme's free-rotor entropy for soft modes, at 1 mol/L. Each state is the lowest arrangement that was found for it, with no symmetry number or entropy of conformers, so values are for one bond. Changes of conformer and of hydrogen bonds, the moves of protons away from an intermediate's centre or within the reactants' and products' complexes, and a metal's uptake of water are all taken to be fast.", "barriers_and_rates": "The barrier is the largest rise in free energy along the path, from the separate reactants, their complex, or any intermediate that is reached before that rise's top. B3LYP-D4, with estimated thermal terms, judges which minima off the path are so reached. But where such a minimum seemed deep enough to raise the barrier, and its way in lay within about 30 kJ/mol of that top, ωB97M-V at 25 °C settles it for all methods. Every method's barrier is along the path that is lowest by ωB97M-V, which needn't be its own lowest. Rates are Eyring's, with no tunnelling or recrossing. The continuum is that of pure water at 25 °C at every temperature, which is a rough stand-in for a hot or concentrated bath, and its own entropy is counted in the energy. Bringing molecules together costs a gas's entropy here, so a barrier from the separate reactants probably grows too fast with temperature, by roughly 15 kJ/mol in 100 K, and these rates give no reliable activation energy."}, "known_errors": "These calculations missed their check against measurements, in every method. On 31 measured rates of molecules in water, ωB97M-V's barriers are 13 kJ/mol (17%) off on average, which is over a hundredfold in rate. It orders 49 of 53 clearly different pairs of molecules' rates rightly, but its differences are about as far off as the measured ones are large. Against 19 etch rates of Si, Ge and their compounds, each taken as one site's barrier, it's 27 kJ/mol (30%) off, and orders only 16 of 21 clear pairs rightly, so it doesn't predict selectivities. Its 22 activation energies are 30 kJ/mol (51%) too low on average. No molecule tested an oxidation, fluoride's attack on Si, or any bond of Si or Ge but Si–O, and nothing tested HfO₂, ZrO₂, a low-k film or any III–V compound but AlN. For metals, ωB97M-V's barriers are 15 kJ/mol (29%) too low on average for eight exchanges on dissolved Al and Ga. Against nine etch rates of metals' oxides they are 44 (54%) too low, and order only 8 of 14 clear pairs rightly. In our own tests, three new searches in place of the one, with an earlier and less thorough way of following them up, moved 102 barriers by 4 kJ/mol (6%) on average, 13 of them by over 10, and by at most 26. Converging and vibrating the structures again in a triple-zeta basis on every atom moved 21 smaller cases' barriers by 1.2 kJ/mol (1.4%) on average, and by at most 4. The forces leave out the grid's response. Adding it, on a finer grid, moved 34 structures' free energies by 0.3 kJ/mol on average (0.4% of a typical barrier), and by at most 3.", "separate_reactants": {"about": "The zero of every level is the cluster alone at 1 mol/L, and the etchant together with its waters at 1 mol/L, each in the continuum. That leaves out the coming together of Br⁻ and H₃O⁺ from a dilute bath, whose free energy is +25 kJ/mol by ωB97M-V at 1 mol/L, from three waters round each. Its metal has taken up no more water there, so the other levels include any that it then binds.", "cluster": {"centre": "Al2", "centre's_charge": 0.91, "centre's_neighbours": [{"atoms": "Al2–Sb5", "group": "SbH₂, which leaves", "length_ang": 2.647, "bond_order": 0.93, "charge": 0.02}, {"atoms": "Al2–O1", "group": "OH₂", "length_ang": 1.894, "bond_order": 0.38, "charge": -0.7, "hydrogen_bonds_accepted": 0, "angle_from_the_leaving_atom": 109}, {"atoms": "Al2–Cl3", "group": "Cl", "length_ang": 2.176, "bond_order": 0.78, "charge": -0.48, "hydrogen_bonds_accepted": 0, "angle_from_the_leaving_atom": 115}, {"atoms": "Al2–Cl4", "group": "Cl", "length_ang": 2.172, "bond_order": 0.79, "charge": -0.47, "hydrogen_bonds_accepted": 0, "angle_from_the_leaving_atom": 116}], "highest_filled_eV": -8.376, "lowest_empty_eV": 0.508}, "etchant_with_its_waters": {"molecules": "Br⁻ + H₃O⁺ + 2 H₂O", "highest_filled_eV": -9.061}}, "mechanism": "direct: no adduct of the new group was found to lie on the path", "lowest_path_found": [{"point": "the reactants' complex", "molecules": "AlSbH₄OCl₂ + Br⁻ + H₃O⁺ + 2 H₂O", "free_energy_at_25_C_kJ_per_mol": {"ωB97M-V": 13.4, "PBE0-D3(BJ)": 5.5, "r²SCAN-D4": 7.5, "LC-ωPBE-D3(BJ)": 11.2, "ωB97M-V in C-PCM": 13.1}, "energy_without_thermal_terms_by_ωB97M-V_kJ_per_mol": -46.0, "centre": "Al2", "centre's_charge": 0.9, "centre's_neighbours": [{"atoms": "Al2–Sb5", "group": "SbH₂, which leaves", "length_ang": 2.654, "bond_order": 0.93, "charge": 0.03}, {"atoms": "Al2–O1", "group": "OH₂", "length_ang": 1.843, "bond_order": 0.43, "charge": -0.74, "hydrogen_bonds_accepted": 0, "angle_from_the_leaving_atom": 110}, {"atoms": "Al2–Cl3", "group": "Cl", "length_ang": 2.173, "bond_order": 0.79, "charge": -0.47, "hydrogen_bonds_accepted": 0, "angle_from_the_leaving_atom": 116}, {"atoms": "Al2–Cl4", "group": "Cl", "length_ang": 2.209, "bond_order": 0.72, "charge": -0.46, "hydrogen_bonds_accepted": 1, "angle_from_the_leaving_atom": 112}]}, {"point": "saddle 1", "what": "Between the two ends of its descents, H20 moves from O9 to Sb5.", "unstable_mode_per_cm": "1010i", "that_mode_mostly_changes": ["O9–H20", "Sb5–H20"], "free_energy_at_25_C_kJ_per_mol": {"ωB97M-V": 47.2, "PBE0-D3(BJ)": 35.1, "r²SCAN-D4": 34.3, "LC-ωPBE-D3(BJ)": 34.3, "ωB97M-V in C-PCM": 53.4}, "energy_without_thermal_terms_by_ωB97M-V_kJ_per_mol": 3.5, "centre": "Al2", "centre's_charge": 0.99, "centre's_neighbours": [{"atoms": "Al2–Sb5", "group": "SbH₃, which leaves", "length_ang": 2.656, "bond_order": 0.78, "charge": 0.31}, {"atoms": "Al2–O1", "group": "OH₂", "length_ang": 1.817, "bond_order": 0.44, "charge": -0.77, "hydrogen_bonds_accepted": 0, "angle_from_the_leaving_atom": 106}, {"atoms": "Al2–Cl3", "group": "Cl", "length_ang": 2.155, "bond_order": 0.81, "charge": -0.46, "hydrogen_bonds_accepted": 0, "angle_from_the_leaving_atom": 112}, {"atoms": "Al2–Cl4", "group": "Cl", "length_ang": 2.156, "bond_order": 0.81, "charge": -0.46, "hydrogen_bonds_accepted": 0, "angle_from_the_leaving_atom": 113}], "other_changing_bonds": [{"atoms": "Sb5–H20", "length_ang": 1.877, "bond_order": 0.65}, {"atoms": "O9–H20", "length_ang": 1.352, "bond_order": 0.3}]}, {"point": "intermediate 1", "what": "an intermediate with the bond whole, and no new group other than water on the metal", "molecules": "AlSbH₉O₃Cl₂⁺ + Br⁻ + H₂O", "free_energy_at_25_C_kJ_per_mol": {"ωB97M-V": -65.6, "PBE0-D3(BJ)": -43.5, "r²SCAN-D4": -54.9, "LC-ωPBE-D3(BJ)": -62.2, "ωB97M-V in C-PCM": -72.9}, "energy_without_thermal_terms_by_ωB97M-V_kJ_per_mol": -117.8, "centre": "Al2", "centre's_charge": 1.15, "centre's_neighbours": [{"atoms": "Al2–Sb5", "group": "SbH₃, which leaves", "length_ang": 3.28, "bond_order": 0.27, "charge": 0.44}, {"atoms": "Al2–O1", "group": "OH₂", "length_ang": 1.925, "bond_order": 0.36, "charge": -0.71, "hydrogen_bonds_accepted": 0, "angle_from_the_leaving_atom": 81}, {"atoms": "Al2–Cl3", "group": "Cl", "length_ang": 2.228, "bond_order": 0.7, "charge": -0.51, "hydrogen_bonds_accepted": 0, "angle_from_the_leaving_atom": 86}, {"atoms": "Al2–Cl4", "group": "Cl", "length_ang": 2.239, "bond_order": 0.69, "charge": -0.51, "hydrogen_bonds_accepted": 0, "angle_from_the_leaving_atom": 87}, {"atoms": "Al2–O7", "group": "OH₂", "length_ang": 1.899, "bond_order": 0.38, "charge": -0.71, "hydrogen_bonds_accepted": 0, "angle_from_the_leaving_atom": 174}, {"atoms": "Al2–O8", "group": "OH₂", "length_ang": 1.934, "bond_order": 0.36, "charge": -0.72, "hydrogen_bonds_accepted": 0, "angle_from_the_leaving_atom": 82}], "imaginary_modes_counted_as_real_per_cm": ["44i"]}, {"point": "saddle 2", "what": "Between the two ends of its descents, Al2–Br6 forms and Al2–Sb5 breaks.", "unstable_mode_per_cm": "37i", "that_mode_mostly_changes": ["Al2–Br6"], "free_energy_at_25_C_kJ_per_mol": {"ωB97M-V": -9.0, "PBE0-D3(BJ)": 5.2, "r²SCAN-D4": -0.6, "LC-ωPBE-D3(BJ)": -14.6, "ωB97M-V in C-PCM": -17.9}, "energy_without_thermal_terms_by_ωB97M-V_kJ_per_mol": -66.6, "centre": "Al2", "centre's_charge": 1.02, "centre's_neighbours": [{"atoms": "Al2–Sb5", "group": "SbH₃, which leaves", "length_ang": 2.814, "bond_order": 0.56, "charge": 0.58}, {"atoms": "Al2–O1", "group": "OH₂", "length_ang": 1.858, "bond_order": 0.42, "charge": -0.72, "hydrogen_bonds_accepted": 0, "angle_from_the_leaving_atom": 146}, {"atoms": "Al2–Cl3", "group": "Cl", "length_ang": 2.229, "bond_order": 0.7, "charge": -0.5, "hydrogen_bonds_accepted": 0, "angle_from_the_leaving_atom": 89}, {"atoms": "Al2–Cl4", "group": "Cl", "length_ang": 2.194, "bond_order": 0.74, "charge": -0.49, "hydrogen_bonds_accepted": 0, "angle_from_the_leaving_atom": 104}, {"atoms": "Al2–Br6", "group": "Br", "length_ang": 3.57, "bond_order": 0.13, "charge": -0.77, "hydrogen_bonds_accepted": 1, "angle_from_the_leaving_atom": 67}, {"atoms": "Al2–O7", "group": "OH₂", "length_ang": 1.921, "bond_order": 0.36, "charge": -0.73, "hydrogen_bonds_accepted": 0, "angle_from_the_leaving_atom": 83}]}, {"point": "the products' complex", "molecules": "AlH₂OBrCl₂ + SbH₃ + 3 H₂O", "free_energy_at_25_C_kJ_per_mol": {"ωB97M-V": -68.6, "PBE0-D3(BJ)": -58.0, "r²SCAN-D4": -63.6, "LC-ωPBE-D3(BJ)": -70.0, "ωB97M-V in C-PCM": -72.9}, "energy_without_thermal_terms_by_ωB97M-V_kJ_per_mol": -108.2, "centre": "Al2", "centre's_charge": 1.04, "centre's_neighbours": [{"atoms": "Al2–Sb5", "group": "SbH₃, which leaves", "length_ang": 4.691, "bond_order": 0, "charge": 0.34}, {"atoms": "Al2–O1", "group": "OH₂", "length_ang": 1.802, "bond_order": 0.45, "charge": -0.77, "hydrogen_bonds_accepted": 0}, {"atoms": "Al2–Cl3", "group": "Cl", "length_ang": 2.15, "bond_order": 0.8, "charge": -0.46, "hydrogen_bonds_accepted": 0}, {"atoms": "Al2–Cl4", "group": "Cl", "length_ang": 2.151, "bond_order": 0.8, "charge": -0.46, "hydrogen_bonds_accepted": 0}, {"atoms": "Al2–Br6", "group": "Br", "length_ang": 2.323, "bond_order": 0.83, "charge": -0.42, "hydrogen_bonds_accepted": 0}]}], "barrier": {"at_25_C_kJ_per_mol": {"ωB97M-V": 56.6, "PBE0-D3(BJ)": 48.7, "r²SCAN-D4": 54.2, "LC-ωPBE-D3(BJ)": 47.6, "ωB97M-V in C-PCM": 55.0}, "range_over_the_methods_kJ_per_mol": 9.0, "that_range_as_percent_of_ωB97M-V's_barrier": 16, "by_ωB97M-V_it_runs": "from intermediate 1 to saddle 2", "its_parts_by_ωB97M-V_kJ_per_mol": {"energy_in_a_vacuum": 27.5, "the_continuum": 23.7, "zero_point_energy": -0.1, "thermal_enthalpy": -3.5, "minus_T_times_entropy": 9.0}, "the_same_rise_by_the_structures'_B3LYP-D4_kJ_per_mol": 51.0}, "rates": [{"celsius": 25, "barrier_by_ωB97M-V_kJ_per_mol": 56.6, "log10_of_the_rate_per_second_with_1_mol_per_L_of_etchant_with_its_parts_together": {"ωB97M-V": 2.9, "PBE0-D3(BJ)": 4.3, "r²SCAN-D4": 3.3, "LC-ωPBE-D3(BJ)": 4.5, "ωB97M-V in C-PCM": 3.2}}, {"celsius": 80, "barrier_by_ωB97M-V_kJ_per_mol": 57.8, "log10_of_the_rate_per_second_with_1_mol_per_L_of_etchant_with_its_parts_together": {"ωB97M-V": 4.3, "PBE0-D3(BJ)": 5.5, "r²SCAN-D4": 4.7, "LC-ωPBE-D3(BJ)": 5.7, "ωB97M-V in C-PCM": 3.5}}], "net_reaction": {"about": "That bond's reaction with the neutral reagent, between separate molecules in the continuum with no explicit water, each at 1 mol/L but for water, which is pure. Against eight measured equilibria, ωB97M-V's net reactions are 28 kJ/mol (109%) too favourable for the four in which HF replaces a borate's OH, and 6 (47%) off on average for the rest.", "smiles": "Br + [OH2]->[Al]([Cl])([Cl])[SbH2] >> [OH2]->[Al]([Cl])([Cl])[Br] + [SbH3]", "free_energy_at_25_C_kJ_per_mol": {"ωB97M-V": -109.4, "PBE0-D3(BJ)": -99.5, "r²SCAN-D4": -109.5, "LC-ωPBE-D3(BJ)": -104.2, "CCSD(T)": -107.9, "ωB97M-V in C-PCM": -105.8}, "energy_without_thermal_terms_by_ωB97M-V_kJ_per_mol": -105.6}, "starts_in_the_search": 9980, "series": ["AlCl₂(H₂O) bound to an element of group V, in which what changes is the group that leaves", "AlCl₂(H₂O)–SbH₂ with each etchant"], "structures_ang": {"the separate cluster": ["O -0.178 -0.324 -1.407", "Al 0.128 -0.786 0.405", "Cl 2.084 -1.737 0.403", "Cl -1.398 -2.296 0.731", "Sb -0.046 1.401 1.887", "H -0.087 -0.965 -2.138", "H 0.111 0.547 -1.736", "H 0.892 2.291 0.751", "H -1.506 1.868 1.105"], "the reactants' complex": ["O -0.775 1.039 -0.590", "Al -1.724 1.080 0.989", "Cl -2.721 3.011 0.954", "Cl -0.226 1.143 2.612", "Sb -3.316 -1.036 1.162", "Br 1.625 2.960 -1.459", "O 2.397 0.828 0.773", "O 2.307 -1.366 -0.290", "O -0.203 -1.415 -1.285", "H -0.529 0.128 -0.952", "H -0.067 1.697 -0.856", "H -3.619 -1.007 -0.532", "H -1.995 -2.124 0.945", "H 2.220 1.522 0.064", "H 1.648 0.891 1.411", "H 2.354 -0.184 0.298", "H 2.430 -2.074 0.364", "H 1.394 -1.485 -0.664", "H -0.853 -1.902 -0.745", "H -0.347 -1.705 -2.201"], "saddle 1": ["O 1.498 -0.249 1.140", "Al 2.165 -1.013 -0.368", "Cl 3.875 0.160 -0.953", "Cl 2.700 -3.034 0.159", "Sb 0.216 -0.883 -2.168", "Br -2.542 1.333 1.410", "O -0.636 -1.289 2.126", "O 0.635 2.167 0.967", "O -2.317 1.086 -1.807", "H 0.697 -0.710 1.583", "H -2.436 1.147 -0.818", "H 0.943 -0.667 -3.682", "H -0.334 -2.468 -2.401", "H 0.925 2.761 1.678", "H -1.288 -0.564 1.974", "H -0.625 -1.422 3.088", "H -0.331 2.035 1.119", "H 1.231 0.739 1.089", "H -3.104 0.620 -2.140", "H -1.269 0.253 -1.997"], "intermediate 1": ["O 0.494 1.653 -0.290", "Al -0.914 0.375 0.011", "Cl -2.348 -1.327 -0.088", "Cl -2.328 1.927 -0.767", "Sb -0.264 -0.326 -3.126", "Br 3.379 0.362 -0.416", "O -1.094 0.745 1.865", "O 0.524 -0.886 0.300", "O 0.158 -1.310 2.971", "H 0.327 2.385 -0.908", "H 1.456 1.384 -0.379", "H 0.651 -1.670 -3.661", "H 0.496 0.759 -4.211", "H -0.362 -2.036 3.351", "H -0.676 0.068 2.473", "H -0.840 1.626 2.189", "H 0.532 -1.274 1.211", "H 1.464 -0.626 0.091", "H 0.906 -1.177 3.577", "H -1.562 -0.650 -4.193"], "saddle 2": ["O 0.433 -1.887 0.554", "Al 1.306 -0.264 0.793", "Cl 3.189 -1.090 -0.066", "Cl 1.845 -0.061 2.910", "Sb 1.954 2.229 -0.340", "Br 0.345 -0.001 -2.635", "O -0.408 0.561 1.060", "O -2.102 -2.149 0.393", "O -2.208 0.338 -0.793", "H -1.584 0.299 -1.565", "H -0.588 -2.015 0.486", "H 3.011 2.295 -1.656", "H 2.748 3.370 0.645", "H 0.732 3.248 -0.917", "H 0.880 -2.612 0.090", "H -1.142 0.547 0.358", "H -2.372 -1.338 -0.094", "H -2.370 -2.894 -0.168", "H -0.835 0.365 1.913", "H -2.834 1.057 -0.969"], "the products' complex": ["O 1.384 0.603 -0.561", "Al 1.770 1.531 0.936", "Cl 0.670 3.373 0.808", "Cl 3.898 1.842 0.922", "Sb -2.759 0.751 1.882", "Br 1.125 0.297 2.796", "O -1.057 0.200 -1.358", "O 2.296 -1.698 -1.113", "O -0.193 -2.432 -1.888", "H 0.427 0.524 -0.885", "H 1.836 -0.303 -0.779", "H -2.632 -0.386 3.159", "H -4.439 0.975 2.164", "H 2.895 -1.714 -1.876", "H -2.346 2.058 2.912", "H -1.402 0.753 -2.078", "H -1.659 0.347 -0.601", "H 1.441 -2.092 -1.433", "H -0.634 -3.062 -1.297", "H -0.622 -1.567 -1.709"]}, "run_times": ["search by a learned potential (OrbMol-v2) plus a model of solvation, 6 runs (11 to 20 atoms): 127 to 1,139 s each on 16 vCPUs (AMD EPYC, Intel Xeon).", "convergence of saddles, with the descents to their ends, by B3LYP-D4 in C-PCM water, in PySCF, 3 runs (20 atoms): 490 to 741 s each on 8 vCPUs (AMD EPYC, Intel Xeon).", "relaxation of the lowest candidates by B3LYP-D4 in C-PCM water, in PySCF, 3 runs (20 atoms): 422 to 1,527 s each on 8 vCPUs (AMD EPYC).", "vibrations by B3LYP-D4 in C-PCM water, in PySCF, 5 runs (20 atoms): 515 to 702 s each on 16 vCPUs (AMD EPYC, Intel Xeon).", "def2-TZVPD single points in PySCF, in four functionals in SMD water, and in ωB97M-V also in C-PCM and a vacuum, 11 runs (2 to 20 atoms): 16 to 801 s each on 4 vCPUs (AMD EPYC, Intel Xeon).", "search by a learned potential (OrbMol-v2) plus a model of solvation, 4 runs (2 to 9 atoms): 12 to 179 s each on 4 vCPUs (AMD EPYC).", "relaxation of the lowest candidates by B3LYP-D4 in C-PCM water, in PySCF, 5 runs (2 to 11 atoms): 12 to 143 s each on 4 vCPUs (AMD EPYC).", "vibrations by B3LYP-D4 in C-PCM water, in PySCF, 5 runs (2 to 11 atoms): 7 to 268 s each on 4 vCPUs (AMD EPYC, Intel Xeon)."]}